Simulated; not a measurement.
{"formula": "VFe2Pd", "space_group": "P4/mmm", "property": "Bader charges", "method": {"name": "r²SCAN, with Bader's analysis of the density", "program": "our DFT code", "known_error": "In our tests on over 100 crystals, our DFT code's and VASP's mean charges of an element differed by 0.01 e in the median, and by about 0.3 e at most, in perchlorates, where our DFT code's match a calculation with all the electrons."}, "notes": ["A Bader charge is not an oxidation state: in a salt it's usually smaller, and in an alloy it also counts how the atoms share the space.", "Our own script averages the atoms' charges, and gives any maximum of the density on a bond between two like atoms of a non-metal or metalloid to those atoms.", "Electrons between the atoms, as in an electride, count as an atom's unless the density has a maximum there.", "The remaining notes are on the crystal's structure and ground state.", "r²SCAN puts the magnetic metals Cr, Fe and Co too low in energy beside many of their compounds, so one that has been made can seem unstable, most of all where that element is among its competing phases.", "r²SCAN can give a metal moments that are too large, or that the real one lacks, and can choose the wrong order."], "values": {"mean_charges_e": {"V": 0.97, "Fe": 0.04, "Pd": -1.04}, "mean_basin_volumes_Å3": {"V": 10.4, "Fe": 12.4, "Pd": 17.3}}, "structure": {"cell": {"a": 3.764, "c": 3.705}, "sites": [["V", "1a", 0, 0, 0], ["Fe", "2e", 0, 0.5, 0.5], ["Pd", "1c", 0.5, 0.5, 0]], "relaxed_in": "r²SCAN", "starting_structure": "a calculated one from the Alexandria database"}, "ground_state": {"method": "r²SCAN", "program": "our DFT code", "energy_above_hull_meV_per_atom": 64, "magnetic_order": "ferrimagnetic"}, "run_times": {"this_property": ["Our DFT code, r²SCAN single point with Bader charges (4 atoms, 3,888 k-points, spin-polarised): 90 s on 4 vCPUs (AMD EPYC)."]}}